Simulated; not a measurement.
{"formula": "KUWO6", "space_group": "Imma", "property": "electric field gradients and quadrupole couplings", "method": {"name": "r²SCAN+U (U = 1 eV on uranium and 3 eV on W)", "program": "dft", "known_error": "In our tests on 74 crystals, none a known magnet or with a U, 83 quadrupole couplings lay typically 10% from the measured ones, but small ones can be far off, and in four salts with nearly degenerate d orbitals Fe's Mössbauer splittings were mostly 1.6 to 3 times too large."}, "notes": ["The gradients are for atoms at rest. Vzz is the tensor's principal value of largest size. A coupling is the size of eQVzz/h, for the isotope's tabulated quadrupole moment Q (Stone, IAEA, INDC(NDS)-0833, 2021). A site's number counts its element's sites in the structure's order.", "Spin–orbit coupling is left out, which can move the gradients at and beside U and W. In our tests it moved some heavy elements' by next to nothing, and Bi's in Bi₂Se₃ by over half.", "We haven't compared a gradient at W with measurement, so the known error doesn't cover it.", "The gradients are those of the magnetic state, whose order, uneven filling of the orbitals or slight distortion can give a site a gradient or an asymmetry that the structure's symmetry forbids. Where it makes a site's atoms differ, the largest is given. An NQR line leaves out the hyperfine field of that order, which would split it.", "The remaining notes are on the crystal's structure and ground state.", "The ground state's moments on uranium are the spins alone, without the orbital moments that spin–orbit coupling brings. The real moments on uranium, and their order, may be quite different, or they may vanish.", "In our tests on UO₂, CeO₂ and CeF₃, the gap in r²SCAN+U was about 1 to 3 eV too narrow (against the measured gaps in Chen and Kaltsoyannis, J. Phys. Chem. C 126, 11426, 2022; Lukens et al., Chemical Science, 2023; and Itoh et al., Journal of Luminescence, 2009).", "With spin–orbit coupling a gap in r²SCAN+U is usually too narrow, so it needn't be nearer the real one than the gap without.", "r²SCAN+U can choose the wrong magnetic order, or give one to a crystal that really has none."], "caution": "Some of these results are doubtful; see the notes after them.", "structure": {"cell": {"a": 7.398, "b": 7.738, "c": 10.869}, "sites": [["K", "4e", 0, 0.25, 0.6509], ["U", "4a", 0, 0, 0], ["W", "4c", 0.25, 0.25, 0.25], ["O", "4e", 0, 0.25, 0.2947], ["O", "4e", 0, 0.25, 0.9191], ["O", "16j", 0.205, 0.074, 0.131]], "relaxed_in": "r²SCAN+U (U = 1 eV on uranium and 3 eV on W)", "starting_structure": "a calculated one from the Alexandria database"}, "values": {"sites": {"K": {"Vzz_1e21_V_per_m2": 0.63, "asymmetry": 0.6, "Vzz_axis": "along a", "isotope": "39K", "quadrupole_coupling_size_MHz": 0.912, "highest_NQR_line_MHz": 0.483}, "U": {"Vzz_1e21_V_per_m2": null}, "W": {"Vzz_1e21_V_per_m2": 7.61, "asymmetry": 0.51}, "O1": {"Vzz_1e21_V_per_m2": 3.83, "asymmetry": 0.12, "isotope": "17O", "quadrupole_coupling_size_MHz": 2.37, "highest_NQR_line_MHz": 0.709}, "O2": {"Vzz_1e21_V_per_m2": 0.73, "asymmetry": 0.75, "isotope": "17O", "quadrupole_coupling_size_MHz": 0.451, "highest_NQR_line_MHz": 0.124}, "O3": {"Vzz_1e21_V_per_m2": 1.73, "asymmetry": 0.84, "isotope": "17O", "quadrupole_coupling_size_MHz": 1.07, "highest_NQR_line_MHz": 0.291}}}, "ground_state": {"method": "r²SCAN+U", "program": "dft", "energy_above_hull_meV_per_atom": 60, "magnetic_order": "antiferromagnetic"}, "notes_on_the_results": {"notes": ["In 10²¹ V/m², Vzz comes out as −13.0 (asymmetry 0.67) at U. That isn't given as a value, since the f shell may be partly filled, and this calculation can't be relied on for which of its orbitals are filled.", "Where the asymmetry is near 1, Vzz's sign and axis say little.", "The remaining notes are on the crystal's structure and ground state.", "The electrons with a U may settle in several states, and this is the lowest that a search found in this cell.", "The ground state's band edges weren't searched for again with spin–orbit coupling, so its gap with that may be too wide."]}, "run_times": {"this_property": ["r²SCAN+U single point with electric field gradients (36 atoms, 64 k-points, spin-polarised): 49 s on 16 vCPUs (Intel Xeon)."]}}